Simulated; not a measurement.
{"material": "amorphous SiO₂/largely crystalline HfO₂ with an oxide layer of 50% C and 50% Ta", "family": "dipole layers between amorphous silica and largely crystalline hafnia", "design": {"dopant": "Ta", "codopant": "C", "share": 50}, "added_cations_1e14_per_cm2": {"C": 3.63, "Ta": 3.63}, "method": "Learned potentials made this structure. NEP89 quenched the two films, and PET-MAD relaxed them, and then, with every mass set to 25 u, melted the middle of the stack at 5000 K, held it at 3200 K for 4.5 ps, cooled it to 1400 K in 9 ps and then to 100 K, and relaxed it. r²SCAN at 500 eV (PAW, Γ point, dipole correction) then relaxed it for up to 12 steps, towards 0.12 eV/Å. Atoms tagged 0 stayed where the potentials put them, and those tagged 2 moved as one body. The undoped stacks' and crystalline oxides' values were calculated beforehand in the DFT code, with the same PAW files. A threshold shift is the vacuum step of a blank, which is the same stack with a layer of HfO₂, less this stack's. In trials with C alone, no chain of bonds joined the silica to the hafnia in 12 of 16 cells. The shift of such a cell is that of two separate faces with the oxide between them, and not of a bonded gate stack. About half of the carbon was free CO₂.", "check_against_measurements": "This method missed its check: for six elements, differences between mean shifts were 0.32 V off, where 0.25 was allowed and predicting no change gives 0.44. That supports a large change's direction, and not its size. The other quantities are unchecked.", "limits": "There is no silicon channel, gate metal or fixed charge, and the layer was put at the interface by hand. The potentials have no explicit long-range electrostatics. PET-MAD's energies favour large dipoles more than r²SCAN's do, so it probably exaggerates differences between layers. The slab's free faces can set its gap. The melt's height is fixed by an assumed volume for each oxide, which the added thickness mostly repeats.", "note": "This is one small glass. Its step scatters from glass to glass by 0.6 to 1.2 V, depending on the layer, so only the mean of many is a prediction. A state's shares are as the DFT code divides it among the atoms, and another division would give other shares.", "zero_of_the_shifts": "The blank only adds HfO₂ to HfO₂, which should shift nothing, yet its vacuum step lies 0.26 ± 0.05 V from that of the stack with no layer, for an unknown cause. So the zero of these shifts is unsure by about that much, and those from the blank were mostly more negative than the measured ones.", "threshold_shift_of_all_cells_V": {"mean": -0.28, "standard_error": 0.088, "cells": 122, "mean_from_the_stack_with_no_layer": -0.017}, "r2SCAN": {"vacuum_step_hafnia_less_silica_eV": -1.393, "slab_gap_eV": 3.619, "highest_filled_state_shares": {"O": 0.96, "Si": 0.01, "Hf": 0.01, "C": 0.0, "Ta": 0.03}, "lowest_empty_state_shares": {"O": 0.42, "Si": 0.0, "Hf": 0.07, "C": 0.0, "Ta": 0.51}, "threshold_shift_V": 0.427, "largest_force_left_eV_per_angstrom": 0.228, "dopants": {"C": {"effective_coordination_number": 1.75, "oxygen_bond_angstrom": 1.153, "share_of_its_oxygens_on_Si": 0.0, "share_of_its_oxygens_on_Hf": 0.14}, "Ta": {"effective_coordination_number": 4.42, "oxygen_bond_angstrom": 1.925, "share_of_its_oxygens_on_Si": 0.19, "share_of_its_oxygens_on_Hf": 0.62}}, "Si_O_Si_bridges": 46, "oxygens_on_one_Si": 4, "O_O_bonds": 1}, "HSE06_on_that_structure": {"vacuum_step_hafnia_less_silica_eV": -1.468, "slab_gap_eV": 4.832}, "structure_from_the_learned_potentials": {"cell_angstrom": [10.5, 10.5, 30.0], "elements": "O Si Si Si O O O Si O O O O O O O Si O O Si Si O O Si O O Si O O Si O Si O Si O Si O O O Si O O O O O Si Si O O O Si O O O O Si O O Si O O O O O Si O Si O Si Si Si O O O O Hf O O O Hf Hf O Hf O Hf Hf O O Hf O O O O Hf O O O O Hf Hf O O O Hf O O Hf O O O O Hf O Hf Hf O O Hf Hf Hf O O O O O O O O O Hf O O Hf Hf Hf Hf O O O O Hf O O O O O O O O O O C C C C O O O O O O Ta Ta Ta O O O Ta O O O", "tags": "00010101100101010011101101110001011110000001000010010101011110101100010112121211111222221212111212222222112122211212121121221211112122121122211111111111111111111111111111", "positions_angstrom": [[7.743, 0.365, 5.565], [9.655, 6.299, 8.184], [7.18, 1.645, 6.44], [8.281, 6.133, 11.066], [1.966, 5.513, 5.767], [2.602, 4.294, 9.509], [10.245, 7.582, 7.399], [2.801, 9.331, 10.202], [2.565, 0.366, 10.669], [6.762, 8.245, 5.37], [7.498, 1.3, 8.018], [10.482, 0.909, 11.003], [8.402, 5.485, 7.533], [6.189, 9.365, 12.319], [0.429, 5.288, 8.105], [10.153, 0.267, 12.462], [3.124, 0.401, 6.791], [3.268, 7.054, 7.529], [2.036, 8.741, 12.752], [2.49, 4.186, 11.111], [6.782, 5.395, 11.021], [9.973, 4.476, 5.814], [5.162, 5.756, 11.138], [4.981, 7.004, 12.17], [5.882, 6.712, 7.358], [0.098, 5.047, 12.965], [7.97, 7.638, 11.577], [7.358, 9.901, 10.062], [1.796, 0.036, 7.661], [5.55, 1.588, 6.241], [4.544, 6.226, 8.116], [1.91, 8.347, 11.16], [3.195, 3.532, 8.208], [9.106, 6.472, 9.693], [10.497, 2.353, 14.708], [10.35, 1.028, 18.549], [0.363, 3.639, 13.789], [1.057, 1.199, 8.556], [6.973, 10.341, 8.567], [4.412, 6.795, 5.231], [4.245, 4.676, 7.734], [9.366, 8.758, 5.379], [4.045, 2.17, 8.316], [4.065, 4.58, 11.567], [7.913, 9.271, 5.96], [8.308, 4.665, 6.136], [7.144, 5.593, 5.332], [2.264, 9.379, 8.707], [1.844, 2.674, 11.116], [2.872, 6.86, 5.952], [5.365, 10.351, 8.209], [4.729, 6.336, 9.694], [7.734, 9.245, 7.608], [4.355, 8.947, 10.44], [6.051, 6.814, 5.746], [9.866, 1.304, 13.657], [7.751, 3.126, 6.11], [7.596, 9.206, 11.526], [0.894, 9.882, 13.008], [10.461, 3.403, 18.608], [1.709, 7.622, 13.828], [1.903, 3.441, 7.196], [9.269, 5.186, 11.975], [0.908, 4.65, 6.673], [1.439, 5.099, 11.976], [4.803, 8.614, 11.984], [0.64, 10.018, 6.69], [0.274, 8.526, 6.199], [4.538, 0.976, 7.359], [1.357, 1.364, 10.253], [1.712, 7.989, 5.561], [8.782, 9.957, 12.292], [8.725, 4.377, 20.6], [2.117, 5.805, 22.948], [10.207, 2.308, 20.422], [10.09, 2.309, 22.741], [6.137, 9.64, 16.127], [2.118, 9.305, 22.951], [4.202, 2.219, 20.64], [4.648, 5.804, 20.603], [7.642, 2.356, 10.866], [10.088, 5.798, 20.675], [0.827, 5.872, 19.125], [3.583, 9.304, 24.348], [6.248, 0.561, 23.246], [7.363, 2.312, 22.949], [4.835, 5.81, 22.764], [6.248, 7.559, 23.246], [8.302, 2.053, 19.801], [4.878, 0.558, 24.721], [7.967, 0.727, 17.381], [7.693, 4.061, 24.765], [10.203, 9.27, 20.467], [5.698, 2.299, 19.219], [0.811, 3.985, 21.042], [7.36, 9.31, 22.951], [0.692, 6.955, 16.654], [3.583, 2.303, 24.348], [8.84, 2.309, 24.329], [10.132, 7.559, 24.696], [7.692, 0.562, 24.764], [10.088, 5.808, 22.741], [3.582, 5.804, 24.346], [4.835, 9.309, 22.765], [3.453, 7.635, 20.597], [1.165, 0.184, 17.244], [2.435, 7.553, 24.764], [6.008, 0.469, 21.112], [2.435, 4.054, 24.764], [4.878, 7.555, 24.721], [1.003, 0.554, 23.229], [5.887, 4.108, 21.167], [2.128, 7.411, 19.053], [1.003, 4.054, 23.226], [3.404, 5.663, 18.956], [2.435, 0.554, 24.769], [7.1, 3.925, 19.586], [8.84, 5.808, 24.328], [2.071, 4.163, 19.298], [3.421, 4.143, 20.897], [10.133, 4.056, 24.697], [0.805, 7.603, 21.076], [10.13, 0.559, 24.697], [4.878, 4.058, 24.722], [8.898, 7.32, 20.248], [4.836, 2.311, 22.765], [5.691, 9.426, 18.938], [6.651, 2.087, 14.45], [4.54, 9.37, 20.753], [5.986, 7.65, 21.109], [2.118, 2.303, 22.95], [7.178, 7.775, 19.442], [1.002, 7.555, 23.226], [8.839, 9.308, 24.329], [6.948, 0.608, 19.291], [7.362, 5.809, 22.949], [3.642, 8.055, 17.872], [10.058, 9.688, 16.44], [7.693, 7.559, 24.763], [6.248, 4.06, 23.247], [10.088, 9.309, 22.741], [3.392, 0.39, 20.852], [0.445, 0.55, 21.093], [10.305, 6.142, 14.113], [3.603, 9.194, 12.9], [9.293, 2.806, 15.721], [4.067, 2.832, 15.799], [3.28, 0.313, 17.455], [6.929, 4.374, 14.194], [1.03, 9.141, 18.896], [4.836, 5.879, 15.753], [8.475, 2.782, 10.183], [3.261, 3.405, 16.378], [6.797, 3.229, 14.319], [6.329, 5.858, 19.259], [8.275, 9.676, 19.899], [8.746, 8.271, 14.926], [2.441, 3.991, 16.969], [1.019, 1.662, 15.795], [7.872, 8.056, 17.567], [9.134, 2.406, 17.535], [4.36, 9.44, 16.897], [0.257, 7.74, 15.143], [3.193, 9.104, 15.43], [7.762, 3.628, 17.709], [5.516, 6.773, 15.782], [8.106, 9.338, 16.303], [1.802, 9.231, 15.813], [9.31, 3.224, 9.51], [2.667, 2.322, 19.299]]}, "structure_after_r2SCAN": {"cell_angstrom": [10.5, 10.5, 30.0], "elements": "O Si Si Si O O O Si O O O O O O O Si O O Si Si O O Si O O Si O O Si O Si O Si O Si O O O Si O O O O O Si Si O O O Si O O O O Si O O Si O O O O O Si O Si O Si Si Si O O O O Hf O O O Hf Hf O Hf O Hf Hf O O Hf O O O O Hf O O O O Hf Hf O O O Hf O O Hf O O O O Hf O Hf Hf O O Hf Hf Hf O O O O O O O O O Hf O O Hf Hf Hf Hf O O O O Hf O O O O O O O O O O C C C C O O O O O O Ta Ta Ta O O O Ta O O O", "tags": "00010101100101010011101101110001011110000001000010010101011110101100010112121211111222221212111212222222112122211212121121221211112122121122211111111111111111111111111111", "positions_angstrom": [[7.743, 0.365, 5.565], [9.655, 6.299, 8.184], [7.18, 1.645, 6.44], [8.191, 6.159, 11.002], [1.966, 5.513, 5.767], [2.58, 4.279, 9.505], [10.245, 7.582, 7.399], [2.786, 9.388, 10.216], [2.572, 0.441, 10.648], [6.762, 8.245, 5.37], [7.498, 1.3, 8.018], [10.43, 0.897, 10.848], [8.402, 5.485, 7.533], [6.178, 9.394, 12.338], [0.429, 5.288, 8.105], [10.093, 0.368, 12.333], [3.124, 0.401, 6.791], [3.268, 7.054, 7.529], [2.022, 8.91, 12.822], [2.402, 4.23, 11.105], [6.701, 5.417, 10.95], [9.973, 4.476, 5.814], [5.091, 5.783, 11.131], [4.959, 7.03, 12.165], [5.882, 6.712, 7.358], [-0.044, 5.222, 12.896], [7.9, 7.656, 11.533], [7.335, 9.922, 10.064], [1.796, 0.036, 7.661], [5.55, 1.588, 6.241], [4.544, 6.226, 8.116], [1.898, 8.468, 11.231], [3.195, 3.532, 8.208], [9.079, 6.509, 9.672], [10.092, 2.557, 14.562], [9.512, 1.111, 18.269], [0.144, 3.923, 13.886], [1.057, 1.199, 8.556], [6.973, 10.341, 8.567], [4.412, 6.795, 5.231], [4.245, 4.676, 7.734], [9.366, 8.758, 5.379], [4.045, 2.17, 8.316], [3.965, 4.639, 11.581], [7.913, 9.271, 5.96], [8.308, 4.665, 6.136], [7.144, 5.593, 5.332], [2.264, 9.379, 8.707], [1.736, 2.72, 11.124], [2.872, 6.86, 5.952], [5.365, 10.351, 8.209], [4.653, 6.373, 9.695], [7.734, 9.245, 7.608], [4.335, 8.998, 10.471], [6.051, 6.814, 5.746], [9.792, 1.556, 13.354], [7.751, 3.126, 6.11], [7.564, 9.226, 11.519], [0.821, 10.029, 12.965], [9.637, 3.497, 18.139], [1.557, 7.829, 13.891], [1.903, 3.441, 7.196], [9.144, 5.19, 11.905], [0.908, 4.65, 6.673], [1.332, 5.157, 11.944], [4.795, 8.639, 12.0], [0.64, 10.018, 6.69], [0.274, 8.526, 6.199], [4.538, 0.976, 7.359], [1.338, 1.404, 10.22], [1.712, 7.989, 5.561], [8.768, 9.978, 12.256], [7.871, 4.51, 20.035], [1.18, 5.864, 22.452], [9.334, 2.368, 19.991], [9.153, 2.368, 22.246], [5.556, 9.639, 15.723], [1.181, 9.364, 22.455], [3.355, 2.222, 20.116], [3.787, 5.871, 20.054], [7.546, 2.289, 11.028], [9.291, 5.888, 20.174], [0.077, 5.957, 18.648], [2.647, 9.363, 23.852], [5.311, 0.62, 22.751], [6.426, 2.371, 22.453], [3.898, 5.869, 22.268], [5.311, 7.618, 22.751], [7.422, 2.132, 19.397], [3.942, 0.617, 24.225], [7.242, 0.771, 16.966], [6.757, 4.12, 24.269], [9.395, 9.309, 20.005], [4.847, 2.346, 18.708], [-0.04, 4.05, 20.548], [6.424, 9.369, 22.456], [0.258, 7.255, 16.432], [2.646, 2.362, 23.853], [7.903, 2.368, 23.833], [9.196, 7.618, 24.2], [6.755, 0.621, 24.268], [9.152, 5.867, 22.246], [2.645, 5.863, 23.85], [3.898, 9.368, 22.269], [2.63, 7.729, 19.859], [0.697, 0.481, 17.304], [1.498, 7.612, 24.269], [5.087, 0.554, 20.596], [1.499, 4.113, 24.268], [3.942, 7.614, 24.226], [0.067, 0.613, 22.734], [5.016, 4.175, 20.652], [1.412, 7.413, 18.155], [0.066, 4.113, 22.731], [2.6, 5.667, 18.395], [1.498, 0.613, 24.274], [6.249, 3.993, 19.072], [7.903, 5.867, 23.833], [1.2, 4.186, 18.755], [2.56, 4.115, 20.289], [9.197, 4.115, 24.201], [-0.119, 7.658, 20.68], [9.194, 0.618, 24.201], [3.942, 4.117, 24.227], [8.079, 7.387, 19.73], [3.899, 2.37, 22.27], [4.926, 9.416, 18.447], [6.245, 1.605, 13.89], [3.647, 9.427, 20.234], [5.103, 7.702, 20.613], [1.181, 2.362, 22.455], [6.355, 7.821, 18.957], [0.066, 7.614, 22.731], [7.902, 9.367, 23.833], [6.148, 0.662, 18.836], [6.425, 5.868, 22.454], [3.043, 7.917, 16.972], [9.484, 9.856, 16.245], [6.756, 7.618, 24.268], [5.311, 4.119, 22.752], [9.152, 9.368, 22.246], [2.498, 0.457, 20.389], [-0.411, 0.604, 20.661], [10.09, 6.472, 13.858], [3.627, 9.206, 12.963], [8.642, 2.85, 15.259], [3.206, 2.832, 15.11], [2.816, 0.24, 17.47], [6.25, 3.912, 13.603], [0.407, 9.228, 18.542], [4.412, 5.749, 15.241], [8.296, 2.803, 10.304], [2.518, 3.491, 15.755], [6.255, 2.759, 13.744], [5.475, 5.929, 18.746], [7.43, 9.75, 19.5], [8.386, 8.428, 14.58], [1.833, 4.176, 16.413], [0.409, 1.91, 15.814], [7.284, 8.1, 17.169], [8.385, 2.446, 17.072], [3.786, 9.509, 16.466], [-0.1, 8.108, 14.9], [2.517, 9.887, 15.008], [6.977, 3.622, 17.217], [5.158, 6.591, 15.175], [7.59, 9.416, 15.957], [1.207, 9.704, 15.604], [9.046, 3.322, 9.587], [1.638, 2.25, 18.672]]}, "run_times": ["melt and quench of 2 cells with the learned potential PET-MAD, 64 runs (170 atoms): 2,721 to 7,234 s each on 4 vCPUs (AMD EPYC, Intel Xeon).", "r²SCAN relaxation, 125 runs (170 atoms): 143 to 1,451 s each on 16 vCPUs (AMD EPYC, Intel Xeon).", "HSE06 single point, 4 runs (170 atoms): 526 to 774 s each on 16 vCPUs (AMD EPYC, Intel Xeon)."]}